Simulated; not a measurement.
{"formula": "TmCuW2O8", "space_group": "P2/c", "property": "refractive index and optical absorption", "method": {"name": "r²SCAN by independent particles, moved to HSE06's gap, without excitons, local fields, phonons or spin–orbit coupling", "program": "our DFT code"}, "notes": ["If p, d or f levels of W form a band edge, spin–orbit coupling mixes them, which can brighten a weak or forbidden transition, though not one that parity forbids. The 4f electrons of Tm are held in the core, so every transition from or to them is missing, and the real crystal can absorb light below these onsets.", "The onsets share the error of HSE06's gap. In our tests on 25 oxides of early transition metals to which it gave 2 to 4 eV, HSE06 missed the measured gap, mostly an edge of absorption, by 0.4 eV on average, and was usually too wide.", "Coordinates of k are in the reciprocal axes of the conventional cell.", "The remaining notes are on the crystal's structure and ground state.", "Tm is calculated as trivalent, with its 4f electrons held in the core, so their moment and levels are left out. Its PAW file is pslibrary's, regenerated with an added f projector that was set by agreement with VASP.", "r²SCAN binds monovalent Cu in oxides too weakly against divalent Cu and the metal, by about 0.1 eV for each Cu atom in our test against measurement. So it makes Cu₂O unstable against CuO and Cu, though the real one is stable. Tm's empty 4f level may really lie below the conduction band, and narrow the gap.", "r²SCAN puts Cu's and Ag's filled d levels too high, so such a compound's gap is typically 0.8 to 1.5 eV too narrow, and can close.", "The ground state's values with spin–orbit coupling are our DFT code's without it, plus the changes that VASP finds in r²SCAN, since our DFT code can't add it with our PAW files that hold 4f electrons in the core."], "caution": "Some of these results are doubtful; see the notes after them.", "values": {"refractive_index_at_long_wavelengths": 2.43, "electronic_permittivity": 5.89, "refractive_index_at_589_nm": 2.8, "refractive_index_at_589_nm_by_polarisation": {"along b": 2.51, "at 35° from a": 2.79, "at 11° from c": 3.07}, "birefringence_at_long_wavelengths": 0.331, "birefringence_at_589_nm": 0.554, "abbe_number": null, "onset_of_direct_absorption_at_1_per_μm_eV": 2.28, "onset_above_band_gap_eV": 0.23, "onset_of_direct_absorption_at_10_per_μm_eV": 2.45, "direct_absorption_at_589_nm_per_μm": 0, "efficiency_of_an_ideal_solar_cell_0.5_μm_thick_by_direct_absorption_percent": 15.0}, "structure": {"cell": {"a": 4.978, "b": 5.845, "c": 10.814, "beta": 114.51}, "sites": [["Tm", "2e", 0, 0.1844, 0.25], ["Cu", "2f", 0.5, 0.7898, 0.25], ["W", "4g", 0.2355, 0.3219, 0.9853], ["O", "4g", 0.1541, 0.4113, 0.6136], ["O", "4g", 0.2157, 0.1323, 0.1116], ["O", "4g", 0.2708, 0.1294, 0.8633], ["O", "4g", 0.3446, 0.3878, 0.4043]], "relaxed_in": "r²SCAN", "starting_structure": "a measured one from the Crystallography Open Database"}, "ground_state": {"method": "r²SCAN", "program": "our DFT code", "energy_above_hull_meV_per_atom": 9, "magnetic_order_without_4f_moments": "none"}, "notes_on_the_results": {"notes": ["Every transition is moved up by 1.01 eV, which makes the least direct gap 2.26 eV, as in HSE06. The band gap in HSE06 is 2.06 eV, and without phonons nothing is absorbed between the two.", "The transition across r²SCAN's least direct gap, at a point near k = (0.26, 0.5, 0.13), is weak: its Kane energy 2|p|²/m is 0.02 eV, as a mean over polarisations. No transition at that point up to 3.0 eV higher has a mean Kane energy of 1 eV.", "The polarisations' onsets lie close together: their spread, from where one reaches 1 per μm to where all do, is 0.04 eV.", "Up to 9 eV, the mean ε₂, smoothed, has peaks of 6.1 at 3.1 eV and 6.4 at 6.7 eV.", "The mean index rises by 0.3777 from 656 to 486 nm, for an Abbe number of 4.8, which doesn't count, since the crystal absorbs at or near those wavelengths.", "Sunlight (AM1.5G) offers 13.4 mA/cm² above the band gap of 2.06 eV, of which a film 500 nm thick on a mirror, with no reflection at its front, absorbs 9.3 by direct transitions. With only the radiative loss of a perfect absorber with that gap, a film's efficiency would be 15.0%.", "Spin–orbit coupling, which is left out, narrows the least direct gap by an estimated 0.06 eV, and may move the onsets by as much."], "on_the_method": {"known_error": "We have no test with 4f electrons held in the core, and in our tests on 54 other crystals with direct gaps over 1.2 eV, it missed the refractive index measured below the gap by 3% on average."}}, "run_times": {"this_property": ["Our DFT code, HSE06 single point with band energies (24 atoms, 60 k-points, bands at 7 k-points): 6.4 min on 16 vCPUs (AMD EPYC).", "Our DFT code, r²SCAN single point with independent-particle optics, 2 runs (24 atoms, 75 k-points): 46 s (1 k-point for the optics, 61 empty bands) and 11 min (95 empty bands) on 4 vCPUs (AMD EPYC).", "Together these used 2.5 vCPU-hours."]}}